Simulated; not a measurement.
{"formula": "Ge", "space_group": "Fd-3m", "property": "core-level shift in X-ray photoemission", "of": {"line": "Ge 3d", "reference": "germanium, in space group 227"}, "method": {"name": "r²SCAN without spin–orbit coupling, with a core electron taken out of one atom in a supercell of 34 atoms, and the valence electrons relaxed (ΔSCF). Our own script subtracts the reference crystal's result", "program": "VASP 6.6.1, with our DFT code and pydefect 0.10.1 for a charged supercell's images", "known_error": "In our tests on 31 lines of mostly covalent crystals with a gap and no oxygen or halogen, it missed the measured shifts by 0.3 eV on average, usually too high, and by about 0.9 in diamond, AlN and ZnS, while in ionic oxides most shifts were about 1 eV too high."}, "notes": ["The hole leaves the supercell charged. The screening part includes a correction of +0.19 eV for its periodic images, with the electrons' permittivity of 11.6 that our DFT code gives in r²SCAN.", "Counted from the valence band's top, as the known error's measurements of such crystals are too, a shift tells as much of that top as of the atom's charge. Counted from the Fermi level, as most spectra are, the line would lie higher by up to that top's real distance from the conduction band. The top is r²SCAN's, whose error differs between kinds of state, so a small shift between two crystals with unlike tops may be the functional's.", "The reference is counted from its valence band's top, so the shift is higher than it would be from its Fermi level, by up to its gap. The reference's hole is corrected for its periodic images, and that is subtracted with it.", "The sites of Ge are numbered as the structure lists them, and a value without a site is the mean over its atoms.", "A positive shift is a higher binding energy than the reference's. The initial-state part is from the level's depth in the ground state, and the screening part is positive where the hole is screened less well than in the reference. Satellites, vibrations and surfaces are left out.", "The level's depth is from the crystal's own cell, and the screening part from two runs of the supercell with the same settings, with the hole and without. There the hole's atom is a species of its own, and the others may have softer PAW files.", "The reference was calculated at its measured structure."], "values": {"binding_energy_from_the_valence_band_top_eV": 28.34, "binding_energy_shift_eV": -1.02, "initial_state_part_eV": -1.07, "screening_part_eV": 0.06, "binding_energy_from_the_valence_band_top_by_site_eV": {"Ge1": 28.16, "Ge2": 28.24, "Ge3": 28.39}, "binding_energy_shift_by_site_eV": {"Ge1": -1.2, "Ge2": -1.12, "Ge3": -0.96}, "initial_state_part_by_site_eV": {"Ge1": -1.29, "Ge2": -1.19, "Ge3": -1.02}, "screening_part_by_site_eV": {"Ge1": 0.08, "Ge2": 0.07, "Ge3": 0.05}, "counted_from": "the valence band's top", "reference_counted_from": "the valence band's top"}, "structure": {"origin_choice": 2, "cell": {"a": 15.249}, "sites": [["Ge", "8a", 0.125, 0.125, 0.125], ["Ge", "32e", 0.2169, 0.2169, 0.2169], ["Ge", "96g", 0.0674, 0.0674, 0.3704]], "relaxed_in": "r²SCAN", "starting_structure": "a calculated one from the Materials Project"}, "ground_state": {"method": "r²SCAN", "program": "our DFT code", "energy_above_hull_meV_per_atom": 45, "magnetic_order": "none"}, "notes_on_the_results": {"notes": ["The remaining notes are on the crystal's structure and ground state.", "Another structure of this formula, a measured one (COD 9011999) in space group Fd-3m too but with its atoms arranged differently, lies 44 meV per atom below the crystal.", "At its size, the gap in r²SCAN is typically 20 to 40% too narrow, by our tests, and can be under half the real one."]}, "run_times": {"this_property": ["Our DFT code, r²SCAN DFPT permittivity and Born charges with their ground state (34 atoms, 4×4×4 k-mesh, further k-points of its own for the field's response): 2.9 min on 16 vCPUs (AMD EPYC).", "Our DFT code, r²SCAN DFPT permittivity and Born charges with their ground state (2 atoms, 9×9×9 k-mesh, further k-points of its own for the field's response): 6 s on 4 vCPUs (AMD EPYC).", "pydefect, image-charge correction, 2 runs: 2 to 3 s each on 4 vCPUs (AMD EPYC).", "Its runs, timed or not, include those on its reference."]}}